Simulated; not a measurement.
{"formula": "Rh2CoSn", "space_group": "I4/mmm", "property": "surface energy and work function", "of": {"face": "(1 1 2)", "termination": "Rh2CoSn, with Rh2CoSn at 2.20 Å beneath it as cut"}, "method": {"name": "r²SCAN on a slab", "program": "dft", "known_error": "In our r²SCAN tests on four faces of Fe and Ni, work functions were 0.25 to 1.0 eV too low, and Fe's mean surface energy matched measurement; other magnets' are untested."}, "notes": ["The slab was started in the crystal's magnetic order, and no other was tried at the face.", "The surface stress is rough: in our test on one face of a metal, it went from 0.8 to 1.9 N/m with the mesh and the thickness.", "The moments are sizes, for each element's outermost atoms, however deep those lie. Each is within a sphere whose radius is about 0.4 of its atom's shortest bond, so a change in that bond at the face changes the value by that alone.", "The cut breaks 15.0 Rh–Co (2.67 Å), 15.0 Rh–Sn (2.67 Å), 7.5 Co–Sn (3.03 Å) and 7.5 Rh–Rh (3.03 Å) bonds per nm², for the two new faces together.", "The slab is bare and stoichiometric. A learned potential (PET-OMat) chose its cut and starting positions, from which r²SCAN relaxed it. A reconstruction may have been missed, and no other thickness was tried.", "The values leave out spin–orbit coupling.", "The remaining notes are on the crystal's structure and ground state.", "r²SCAN puts the magnetic metals Cr, Fe and Co too low in energy beside many of their compounds, so one that has been made can seem unstable, most of all where that element is among its competing phases.", "r²SCAN can give a metal moments that are too large, or that the real one lacks, and can choose the wrong order."], "caution": "Some of these results are doubtful; see the notes after them.", "values": {"surface_energy_J_per_m2": 1.53, "work_function_eV": 4.72, "tensile_surface_stress_averaged_over_directions_N_per_m": 3.2, "outer_atoms_move_out_from_slab_middle_A": {"Co": -0.04, "Rh": -0.14, "Sn": 0.17}, "moment_within_spheres_of_topmost_atoms_μB": {"Co": 2.19, "Rh": 0.37}, "their_moment_within_spheres_in_the_crystal_μB": {"Co": 2.13, "Rh": 0.39}}, "structure": {"cell": {"a": 4.29, "c": 6.389}, "sites": [["Rh", "4d", 0, 0.5, 0.25], ["Co", "2a", 0, 0, 0], ["Sn", "2b", 0, 0, 0.5]], "relaxed_in": "r²SCAN", "starting_structure": "a calculated one from the Materials Project", "slab": {"atoms": 24, "thickness_A": 13.2, "surface_cell": {"a": 4.41, "b": 6.07, "gamma": 90.0}}}, "ground_state": {"method": "r²SCAN", "program": "dft", "energy_above_hull_meV_per_atom": 15, "magnetic_order": "ferromagnetic"}, "notes_on_the_results": {"notes": ["The final run lies 0.05 J/m² above the end of the relaxation, so it may be in another state of its spins or orbitals, in which the atoms weren't relaxed.", "The final run leaves forces of up to 0.12 eV/Å, so the moves are rough."]}, "run_times": {"this_property": ["The learned potential PET-OMat, first guess at the structure, which DFT may not use (4 atoms): 11 s on 4 vCPUs (AMD EPYC).", "The learned potential PET-OMat, screening and relaxations of candidate slabs, 3 runs (at most 96 atoms): from 21 s (1 face) to 2.7 min (14 faces) on 16 vCPUs, summing to 3.7 min.", "r²SCAN relaxation in a fixed cell, 6 runs (spin-polarised, cell with vacuum): from 34 s (16 atoms, 81 k-points, 5 steps) to 5.6 min (32 atoms, 45 k-points, 5 steps) on 16 vCPUs (AMD EPYC), summing to 15 min.", "r²SCAN single point, 8 runs (spin-polarised): from 40 s (8 atoms, 1,701 k-points) to 5.6 min (32 atoms, 104 k-points, cell with vacuum) on 16 vCPUs (AMD EPYC), summing to 20 min.", "r²SCAN single point, 3 runs (4 atoms, spin-polarised): from 87 s (3,549 k-points) to 2.6 min (3,510 k-points) on 4 vCPUs (AMD EPYC), summing to 5.6 min.", "Together these used 11 vCPU-hours.", "These runs were for 6 cuts of its faces together."]}}